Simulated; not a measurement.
{"formula": "KZnF3", "space_group": "Pm-3m", "property": "relaxed structure and ground state", "method": {"name": "PBEsol", "program": "dft", "in_general": "The crystal is relaxed with density functional theory in a plane-wave PAW code, using PBEsol, a GGA functional, with spin. DFT starts from a learned potential's guess (PET-MAD or PET-OMat) where that lies near the starting structure, and from the starting structure too where the guess goes far. A few collinear magnetic orders are tried wherever a moment survives, and the relaxation keeps the starting symmetry unless such an order lowers it. All this is at 0 K, for perfectly ordered crystals, without zero-point energy, spin–orbit coupling, a Hubbard U or long-range dispersion forces."}, "values": {"volume_Å3_per_atom": 13.31, "density_g_per_cm3": 4.03, "formation_energy_eV_per_atom": -2.557, "band_gap_eV": 3.71, "least_direct_gap_eV": 5.52, "magnetic_order": "none"}, "structure": {"cell": {"a": 4.052}, "sites": [["K", "1a", 0, 0, 0], ["Zn", "1b", 0.5, 0.5, 0.5], ["F", "3c", 0, 0.5, 0.5]], "relaxed_in": "PBEsol", "starting_structure": "a measured one from the Crystallography Open Database", "before_relaxation": {"space_group": "Pm-3m", "cell": {"a": 4.05}, "sites": [["K", "1a", 0, 0, 0], ["Zn", "1b", 0.5, 0.5, 0.5], ["F", "3c", 0, 0.5, 0.5]]}}, "measured": ["Measured at an unlisted temperature: a = 4.050 Å (Wyckoff, The Structure of Crystals, second edition, 1931; COD 5910077). Cells that old were often given in kX units, and so may be 0.2% too short. The relaxed volume is 0.1% larger."], "notes_on_the_results": {"notes": ["Relaxed KZnF₃: space group Pm-3m, 5 atoms in the primitive cell, 13.31 Å³ per atom, 4.03 g/cm³", "Neighbours: K has 12 F at 2.87 Å [KF₁₂ cuboctahedron]. Zn has 6 F at 2.03 Å [ZnF₆ octahedron]. F has 2 Zn at 2.03 Å (180° apart) and 4 K at 2.87 Å. The shortest K–Zn distance is 3.51 Å.", "Formation energy: −2.557 eV per atom, from bcc K (space group Im-3m), hcp Zn (space group P6_3/mmc) and F₂ molecules.", "Magnetism: no moments survive from a start with parallel spins.", "Band gap (PBEsol): 3.71 eV, indirect, from R to Γ. The least direct gap is 5.52 eV, at Γ."]}, "run_times": {"this_calculation": ["PBEsol single point, 2 runs (5 atoms): 1 s (9×9×9 k-mesh) and 2 s (128 k-points, spin-polarised) on 4 vCPUs (AMD EPYC).", "PBEsol relaxation (5 atoms, 128 k-points, 4 steps): 2 s on 4 vCPUs (AMD EPYC).", "PBEsol single point with band energies, 2 runs (5 atoms, 128 k-points): 1 s (bands at 49 k-points) and 2 s (bands at 4 k-points) on 4 vCPUs.", "Together these used 32 vCPU-seconds."]}}